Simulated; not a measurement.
{"formula": "K3Ca2HfO6", "space_group": "C2/m", "property": "relaxed structure and formation energy", "method": {"name": "r²SCAN", "program": "dft", "known_error": "On oxides and halides in our tests, it missed measured formation enthalpies by 0.07 eV per atom and volumes by 1% on average. Its competing phases and elements may have used any of our builds. Put on one zero, their energies agreed within 0.13 meV per atom in nine of ten, but about one magnetic run in fifty ended in another state."}, "notes": ["A learned potential took the relaxation's first steps, and DFT finished it. No distortion of lower symmetry was looked for, except any that an order of spins or orbitals brings, so the crystal may be unstable against one.", "The values with spin–orbit coupling rest on a further run, with no atom moved and the spins started along c. All the others leave it out.", "The hull is built from a list of measured and predicted phases of these elements, in the same method. Most of those were relaxed by a learned potential and then loosely by DFT, which in a few left the potential's cell as it was.", "In our tests the cohesive energies of 22 transition metals missed by 0.4 eV per atom on average, and a compound carries its elements' errors in proportion.", "The states at the Fermi level are averaged over about 0.1 eV.", "A label such as K1 counts that element's sites, in the structure's order.", "The formation energy is relative to bcc K, fcc Ca, hcp Hf and O₂ molecules.", "Our list of phases has no other structure of this formula, so none was compared.", "r²SCAN can give a metal moments that are too large, or that the real one lacks, and can choose the wrong order."], "caution": "Some of these results are doubtful; see the notes after them.", "structure": {"cell": {"a": 5.916, "b": 10.241, "c": 6.426, "beta": 107.88}, "sites": [["K", "2a", 0, 0, 0], ["K", "4g", 0, 0.3298, 0], ["Ca", "4h", 0, 0.1666, 0.5], ["Hf", "2d", 0, 0.5, 0.5], ["O", "4i", 0.2623, 0, 0.688], ["O", "8j", 0.213, 0.3496, 0.6875]], "relaxed_in": "r²SCAN", "before_relaxation": {"source": "a calculated one from the Alexandria database", "space_group": "C2/m", "cell": {"a": 5.976, "b": 10.345, "c": 6.494, "beta": 107.92}, "sites": [["K", "2a", 0, 0, 0], ["K", "4g", 0, 0.331, 0], ["Ca", "4h", 0, 0.1666, 0.5], ["Hf", "2d", 0, 0.5, 0.5], ["O", "4i", 0.2632, 0, 0.6865], ["O", "8j", 0.212, 0.3503, 0.6866]]}}, "values": {"formation_energy_eV_per_atom": -2.584, "energy_above_hull_meV_per_atom": 46, "cohesive_energy_eV_per_atom": 5.09, "band_gap_eV": 0.0, "states_at_fermi_level_per_eV_per_atom": 0.71, "unenhanced_sommerfeld_coefficient_mJ_per_K2_per_mol_of_atoms": 1.67, "density_g_per_cm3": 4.23, "volume_Å3_per_atom": 15.44, "magnetic_order": "ferromagnetic", "kind_of_order_is_decided_in_this_method": false, "net_moment_μB_per_formula_unit": 1.0, "formation_energy_with_spin_orbit_eV_per_atom": -2.584, "band_gap_with_spin_orbit_eV": 0.0, "states_at_fermi_level_with_spin_orbit_per_eV_per_atom": 0.72, "dimensions_of_bonding": 3, "is_polar": false, "nearest_neighbours_Å": {"Hf–O": 2.12, "Ca–O": 2.37, "K–O": 2.68}, "neighbours": {"K1": "6 O (4 at 2.68 and 2 at 2.89 Å) [KO₆ octahedron, angles 70 to 110°]", "K2": "6 O (2 at 2.69, 2 at 2.70 and 2 at 2.86 Å) [KO₆ octahedron, angles 70 to 105°]", "Ca": "6 O at 2.37 Å [CaO₆ octahedron, angles 75 to 99°]", "Hf": "6 O at 2.12 Å [HfO₆ octahedron, angles 87 to 93°]", "O1": "1 Hf at 2.12 Å, 2 Ca at 2.37 Å and 3 K (2 at 2.70 and 1 at 2.89 Å)", "O2": "1 Hf at 2.12 Å, 2 Ca at 2.37 Å and 3 K (1 at 2.68, 1 at 2.69 and 1 at 2.86 Å)"}, "shortest_distances_of_other_pairs_Å": {"K–K": 3.38, "Ca–Ca": 3.41, "Ca–Hf": 3.41, "K–Ca": 3.62, "K–Hf": 3.64}, "lowest_mixture_of_other_formulas": [{"formula": "K2HfO3", "space_group": "P6_3/mcm", "share_of_atoms": 0.5, "formation_energy_eV_per_atom": -2.722, "structure_is_from": "the Materials Project"}, {"formula": "CaO", "space_group": "Fm-3m", "share_of_atoms": 0.333, "formation_energy_eV_per_atom": -3.219, "structure_is_from": "the Materials Project"}, {"formula": "K2O2", "space_group": "Cmce", "share_of_atoms": 0.167, "formation_energy_eV_per_atom": -1.18, "structure_is_from": "the Materials Project"}], "energy_above_that_mixture_meV_per_atom": 46}, "notes_on_the_results": {"notes": ["Through its 6 O, Ca shares edges with 3 Ca and 3 Hf. Through its 6 O, Hf shares edges with 6 Ca. That count leaves out K.", "The magnetic order is undecided, since the lowest states are too close to rank with confidence.", "Its Fermi level lies about 0.1 eV below a gap of about 4.9 eV, with 1 hole between them for every 12 atoms. The crystal's carriers and moments are those of holes in its anions' p bands. A functional without exact exchange spreads such holes too far, and so can a hybrid on the same symmetric structure. A real crystal would probably trap them, on single anions or in bonds between two, and not be a magnetic metal."]}, "run_times": {"relaxation_and_ground_state": ["The learned potential PET-MAD, first guess at the structure, which DFT may not use (12 atoms): 14 s on 4 vCPUs (AMD EPYC).", "r²SCAN single point, 2 runs (12 atoms): 26 s (180 k-points, light settings) and 32 s (60 k-points, spin-polarised) on 4 vCPUs (Intel Xeon).", "r²SCAN single point, 22 runs (spin-polarised): from 11 s (12 atoms, 192 k-points, light settings) to 78 s (24 atoms, 80 k-points, light settings) on 16 vCPUs (Intel Xeon), summing to 12 min.", "r²SCAN relaxation, 2 runs (spin-polarised): 24 s (12 atoms, 192 k-points, 5 steps) and 90 s (24 atoms, 240 k-points, 4 steps) on 16 vCPUs (Intel Xeon).", "r²SCAN single point with band energies, 2 runs (12 atoms, 480 k-points, spin-polarised): 25 s (bands at 5 k-points) and 95 s (bands at 366 k-points) on 16 vCPUs (Intel Xeon).", "r²SCAN single point with density of states (12 atoms, 100 k-points, 800-point k-mesh for the density of states, spin-polarised): 13 s on 16 vCPUs (Intel Xeon).", "r²SCAN+SOC single point with density of states (12 atoms, 100 k-points, 800-point k-mesh for the density of states): 1.8 min on 16 vCPUs (Intel Xeon).", "Together these used 4.8 vCPU-hours."]}}